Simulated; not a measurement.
{"formula": "Sc6Cu5Al", "space_group": "Cmmm", "property": "Bader charges", "method": {"name": "r²SCAN, with Bader's analysis of the density", "program": "our DFT code", "known_error": "In our tests on over 100 crystals, our DFT code's and VASP's mean charges of an element differed by 0.01 e in the median, and by about 0.3 e at most, in perchlorates, where our DFT code's match a calculation with all the electrons."}, "notes": ["Sites are numbered by element in the order of the structure's list, and are given only where an element's atoms differ by 0.05 e or more.", "A Bader charge is not an oxidation state: in a salt it's usually smaller, and in an alloy it also counts how the atoms share the space.", "Our own script averages the atoms' charges, and gives any maximum of the density on a bond between two like atoms of a non-metal or metalloid to those atoms.", "Electrons between the atoms, as in an electride, count as an atom's unless the density has a maximum there."], "values": {"mean_charges_e": {"Sc": 1.47, "Cu": -1.53, "Al": -1.2}, "charges_of_unlike_sites_e": {"Cu1": -1.46, "Cu2": -1.56, "Cu3": -1.53}, "mean_basin_volumes_Å3": {"Sc": 11.8, "Cu": 22.9, "Al": 24.0}}, "structure": {"cell": {"a": 4.588, "b": 13.866, "c": 6.57}, "sites": [["Sc", "4k", 0, 0, 0.2375], ["Sc", "8n", 0, 0.3294, 0.2475], ["Cu", "2b", 0.5, 0, 0], ["Cu", "4i", 0, 0.1679, 0], ["Cu", "4j", 0, 0.1532, 0.5], ["Al", "2c", 0.5, 0, 0.5]], "relaxed_in": "r²SCAN", "starting_structure": "a calculated one from the Alexandria database"}, "ground_state": {"method": "r²SCAN", "program": "our DFT code", "energy_above_hull_meV_per_atom": 10, "magnetic_order": "none"}, "run_times": {"this_property": ["Our DFT code, r²SCAN single point with Bader charges (12 atoms, 432 k-points): 15 s on 16 vCPUs (AMD EPYC)."]}}